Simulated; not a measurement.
{"formula": "Li4TiTcO6", "space_group": "C2", "property": "altermagnetism and spin splitting", "method": {"name": "r²SCAN", "program": "dft", "known_error": "Its classing of a given order agreed with a second analysis for all 137 antiferromagnets in our tests, so it is as sure as the calculated order and structure."}, "notes": ["The remaining notes are on the crystal's structure and ground state.", "r²SCAN can choose the wrong magnetic order, or give one to a crystal that really has none."], "caution": "The crystal's structure or ground state is in some doubt; see the notes after the results.", "structure": {"cell": {"a": 5.096, "b": 8.808, "c": 5.1, "beta": 109.64}, "sites": [["Li", "2a", 0, 0, 0], ["Li", "2a", 0, 0.3178, 0], ["Li", "2a", 0, 0.6565, 0], ["Li", "2b", 0, 0.1583, 0.5], ["Ti", "2b", 0, 0.4906, 0.5], ["Tc", "2b", 0, 0.8254, 0.5], ["O", "4c", 0.2276, 0.6551, 0.7343], ["O", "4c", 0.242, 0.4854, 0.27], ["O", "4c", 0.2473, 0.3357, 0.7312]], "relaxed_in": "r²SCAN", "starting_structure": "a calculated one from the Open Quantum Materials Database"}, "values": {"is_altermagnet": false, "largest_spin_moment_within_a_sphere_μB": 1.68}, "ground_state": {"method": "r²SCAN", "program": "dft", "energy_above_hull_meV_per_atom": 18, "magnetic_order": "antiferromagnetic"}, "notes_on_the_results": {"notes": ["In the calculated order, spins are opposed in 1/4 of the Tc–Tc pairs at 5.09 Å and in all at 5.87 Å. The real crystal's pattern can be another.", "It isn't an altermagnet, since a translation takes one spin's atoms to the other's, which makes the two spins' bands the same at every k-point. None of the orders that were searched is one.", "The remaining notes are on the crystal's structure and ground state.", "Without a U, the gap in r²SCAN of a compound with moments on an open d shell can be several times too narrow."]}}